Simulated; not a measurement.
{"material": "amorphous Si₀.₇Y₀.₃O₁.₈₅ on GaAs", "family": "amorphous insulators on silicon, germanium and other cubic channels", "design": {"channel": "GaAs", "host": "Si", "guest": "Y", "share": 0.3, "nitrogen": 0}, "what": "one periodic stack of amorphous Si₀.₇Y₀.₃O₁.₈₅ and GaAs(001), with two interfaces", "formula": "Ga48Y14As40O99Si33", "method": "A stack is periodic, with two abrupt interfaces on GaAs(001), and has no native oxide, interlayer, hydrogen or fixed charge. Both of the channel's faces end in Ga. The insulator has just enough extra anions to take the electrons of the faces' cut bonds. The insulator was melted and quenched between the faces by the learned potential PET-MAD, with every mass set to 25 u, under restraints that keep the channel whole, its back bonds free of anions, the anions apart and the film unpolarised. Then r²SCAN relaxed it for up to about eight steps at one k-point, with the channel's inner planes held, and lined up the two sides by the potentials at their atoms. The insulator's edges are medians over 6 cells of the glass alone, which PET-MAD quenched and r²SCAN relaxed. They are from PBE0 with 1/ε∞ of exact exchange, in one snapshot of PET-MAD's zero-point and 300 K vibrations. The channel's edges are HSE06's at r²SCAN's lattice, with the valence edge raised as spin–orbit coupling raises r²SCAN's. The code is our DFT code, but for the channel's lattice and spin–orbit shift and the glass's ε∞, which are VASP's.", "check_against_measurements": {"summary": "This method failed its check, against internal photoemission from one group on 12 channels and photoemission from seven groups on silicon. Between channels, a change in the insulator's conduction edge over the channel's valence edge was 0.68 eV off (root mean square), where 0.5 was allowed and predicting no change gives 0.70. A change of insulator was 0.69 eV off for electrons, against 0.64, and 0.87 for holes, against 0.92. Without silica, both were about twice as far off as predicting no change. Against internal photoemission, the conduction edges of insulators other than silica lay 0.5 eV too low on silicon, on average, and 0.5 eV too high on germanium. Barriers for holes were 0.7 eV too high on average, and Al₂O₃'s and HfO₂'s on silicon 0.9 to 2.3 eV too high. Nine of the alloy channels weren't compared, SiGe among them. The channel's gap, which the barrier for electrons subtracts, is unchecked, as are the density, the permittivity and the bonds.", "properties": {}}, "caveats": ["The potential feels no long-range field, and it sets where the ions near the interface end up, and so the interface's dipole. Melting eight pairs again in r²SCAN moved their mean barriers by up to 0.7 eV, and the standard errors leave that out.", "A stack has a gap if r²SCAN gives it over 0.3 eV at its one k-point. The others are averaged in, and the mean is unsound if they are the majority.", "By our own rule, a cell is partly crystallised if its cations' strongest Bragg peak is over half a perfect crystal's. Glassy ones have 0.15 to 0.4 of it, and some lie between.", "The hybrid's gaps of these glasses can miss those of real films by about 2 eV either way. Silica's is 9.9 eV against a measured 8.9 (Afanas'ev and Stesmans, 2000)."], "this_stack": {"electron_barrier_ev": 2.762, "hole_barrier_ev": 3.817, "r2scan_gap_at_one_k_point_ev": 1.643}, "mean_of_all_stacks": {"electron_barrier_ev": 2.963, "hole_barrier_ev": 3.616, "percent_with_a_gap": 100.0}, "partly_crystallised": false, "strongest_bragg_peak_of_the_cations": 0.169, "mean_atom_of_the_channel_faces": {"bonds_to_insulator_anions": 1.938, "bonds_to_insulator_cations": 0.0, "bonds_along_the_face": 0.0, "share_with_under_four_bonds": 0.062}, "largest_force_left_ev_angstrom": 0.147, "quench_ps": 13.8, "structure_from_learned_potential": {"lattice_angstrom": [[11.336, 0.0, 0.0], [0.0, 11.336, 0.0], [0.0, 0.0, 32.567]], "sites_fractional": [["Ga", 0.0043, 0.0067, 0.4278], ["Ga", 0.2034, 0.1976, 0.4261], ["Ga", 0.9566, 0.4745, 0.4415], ["Ga", 0.2731, 0.789, 0.4376], ["Ga", 0.497, 0.9663, 0.4388], ["Ga", 0.7386, 0.2661, 0.4186], ["Ga", 0.5281, 0.535, 0.4341], ["Ga", 0.7515, 0.7477, 0.444], ["As", 0.1183, 0.3784, 0.3985], ["As", 0.3834, 0.12, 0.3954], ["As", 0.1322, 0.8787, 0.3891], ["As", 0.3761, 0.6384, 0.3947], ["As", 0.6153, 0.3982, 0.384], ["As", 0.8738, 0.1315, 0.3864], ["As", 0.6348, 0.8684, 0.3937], ["As", 0.878, 0.6296, 0.3957], ["Ga", 0.002, 0.2564, 0.3473], ["Ga", 0.2557, 0.0033, 0.3476], ["Ga", 0.0053, 0.7504, 0.3492], ["Ga", 0.253, 0.5054, 0.3514], ["Ga", 0.4968, 0.2511, 0.3481], ["Ga", 0.7501, 0.9992, 0.3479], ["Ga", 0.502, 0.752, 0.3488], ["Ga", 0.7576, 0.5112, 0.3468], ["As", 0.125, 0.125, 0.3046], ["As", 0.375, 0.375, 0.3046], ["As", 0.125, 0.625, 0.3046], ["As", 0.375, 0.875, 0.3046], ["As", 0.625, 0.125, 0.3046], ["As", 0.875, 0.375, 0.3046], ["As", 0.625, 0.625, 0.3046], ["As", 0.875, 0.875, 0.3046], ["Ga", 0.0, 0.0, 0.2611], ["Ga", 0.25, 0.25, 0.2611], ["Ga", 0.0, 0.5, 0.2611], ["Ga", 0.25, 0.75, 0.2611], ["Ga", 0.5, 0.0, 0.2611], ["Ga", 0.75, 0.25, 0.2611], ["Ga", 0.5, 0.5, 0.2611], ["Ga", 0.75, 0.75, 0.2611], ["As", 0.125, 0.375, 0.2176], ["As", 0.375, 0.125, 0.2176], ["As", 0.125, 0.875, 0.2176], ["As", 0.375, 0.625, 0.2176], ["As", 0.625, 0.375, 0.2176], ["As", 0.875, 0.125, 0.2176], ["As", 0.625, 0.875, 0.2176], ["As", 0.875, 0.625, 0.2176], ["Ga", 0.0, 0.25, 0.174], ["Ga", 0.25, 0.0, 0.174], ["Ga", 0.0, 0.75, 0.174], ["Ga", 0.25, 0.5, 0.174], ["Ga", 0.5, 0.25, 0.174], ["Ga", 0.75, 0.0, 0.174], ["Ga", 0.5, 0.75, 0.174], ["Ga", 0.75, 0.5, 0.174], ["As", 0.125, 0.125, 0.1305], ["As", 0.375, 0.375, 0.1305], ["As", 0.125, 0.625, 0.1305], ["As", 0.375, 0.875, 0.1305], ["As", 0.625, 0.125, 0.1305], ["As", 0.875, 0.375, 0.1305], ["As", 0.625, 0.625, 0.1305], ["As", 0.875, 0.875, 0.1305], ["Ga", 0.0061, 0.9957, 0.0858], ["Ga", 0.2488, 0.2517, 0.0848], ["Ga", 0.0041, 0.4984, 0.0882], ["Ga", 0.2505, 0.7469, 0.0864], ["Ga", 0.5017, 0.0018, 0.088], ["Ga", 0.7511, 0.2488, 0.0872], ["Ga", 0.4974, 0.5009, 0.087], ["Ga", 0.7508, 0.748, 0.0882], ["As", 0.123, 0.3831, 0.04], ["As", 0.3835, 0.1278, 0.0437], ["As", 0.1321, 0.8669, 0.0405], ["As", 0.3685, 0.6184, 0.0399], ["As", 0.6227, 0.377, 0.0463], ["As", 0.8836, 0.1269, 0.0453], ["As", 0.6322, 0.8786, 0.0452], ["As", 0.8705, 0.6149, 0.0481], ["Ga", 0.9742, 0.2766, 0.9996], ["Ga", 0.2829, 0.9826, 0.0023], ["Ga", 0.9834, 0.7387, 0.0048], ["Ga", 0.254, 0.486, 0.9902], ["Ga", 0.5261, 0.2388, 0.0007], ["Ga", 0.741, 0.0224, 0.0035], ["Ga", 0.4885, 0.7676, 0.008], ["Ga", 0.7641, 0.4787, 0.003], ["Si", 0.7043, 0.5669, 0.8524], ["O", 0.6258, 0.4545, 0.8437], ["O", 0.4869, 0.5264, 0.9314], ["O", 0.4443, 0.3452, 0.6282], ["O", 0.214, 0.5196, 0.6621], ["Si", 0.3597, 0.7343, 0.5684], ["O", 0.9333, 0.7448, 0.8344], ["O", 0.1226, 0.7286, 0.64], ["Si", 0.2939, 0.0469, 0.7174], ["O", 0.3922, 0.3612, 0.8868], ["Si", 0.824, 0.8047, 0.7157], ["O", 0.9018, 0.8482, 0.9059], ["Si", 0.9074, 0.9331, 0.9458], ["O", 0.2967, 0.3735, 0.7197], ["O", 0.1626, 0.2361, 0.562], ["O", 0.2585, 0.5929, 0.8245], ["O", 0.4726, 0.8134, 0.5755], ["O", 0.4497, 0.119, 0.8328], ["O", 0.8873, 0.925, 0.4521], ["O", 0.7246, 0.985, 0.5666], ["Si", 0.8329, 0.0153, 0.599], ["Y", 0.5314, 0.2945, 0.838], ["Si", 0.5473, 0.3387, 0.6625], ["Si", 0.9149, 0.4137, 0.8751], ["O", 0.4994, 0.092, 0.6095], ["O", 0.0773, 0.682, 0.5479], ["O", 0.1502, 0.1187, 0.8907], ["O", 0.6145, 0.2105, 0.4501], ["O", 0.2919, 0.7411, 0.7685], ["O", 0.8904, 0.5825, 0.5712], ["O", 0.832, 0.5277, 0.8714], ["O", 0.0361, 0.9932, 0.9455], ["O", 0.9964, 0.1978, 0.6793], ["O", 0.4682, 0.3188, 0.7761], ["O", 0.1948, 0.2774, 0.6474], ["Y", 0.268, 0.3903, 0.6047], ["O", 0.3948, 0.8793, 0.9766], ["O", 0.3194, 0.7094, 0.6874], ["Si", 0.4263, 0.4048, 0.7413], ["O", 0.1723, 0.3106, 0.8219], ["Y", 0.119, 0.0447, 0.5703], ["O", 0.5735, 0.2005, 0.6777], ["O", 0.0513, 0.4056, 0.7053], ["O", 0.831, 0.2939, 0.7099], ["O", 0.0075, 0.2507, 0.7628], ["O", 0.0972, 0.4553, 0.5533], ["Si", 0.3719, 0.0323, 0.8066], ["O", 0.536, 0.9422, 0.9095], ["O", 0.3207, 0.6485, 0.6078], ["O", 0.4446, 0.476, 0.477], ["O", 0.9663, 0.3253, 0.5972], ["Si", 0.809, 0.771, 0.809], ["O", 0.5636, 0.1807, 0.5322], ["O", 0.4049, 0.5373, 0.7611], ["O", 0.8866, 0.8878, 0.6095], ["O", 0.8411, 0.3516, 0.9815], ["O", 0.4627, 0.8481, 0.7281], ["Y", 0.2262, 0.4359, 0.8653], ["O", 0.8778, 0.7105, 0.6842], ["O", 0.0573, 0.9031, 0.526], ["O", 0.8384, 0.3516, 0.4576], ["O", 0.3523, 0.7956, 0.8995], ["Si", 0.6351, 0.1409, 0.4917], ["O", 0.8591, 0.7773, 0.7628], ["O", 0.9475, 0.5366, 0.4957], ["O", 0.5719, 0.5257, 0.5448], ["Y", 0.7275, 0.2113, 0.9269], ["O", 0.1072, 0.1069, 0.4557], ["Y", 0.5672, 0.3388, 0.5705], ["Si", 0.2829, 0.597, 0.7751], ["Si", 0.1193, 0.0475, 0.8499], ["O", 0.1316, 0.0534, 0.6335], ["O", 0.3868, 0.4063, 0.5508], ["Si", 0.4446, 0.3901, 0.9326], ["O", 0.6963, 0.574, 0.9647], ["O", 0.7806, 0.7614, 0.5006], ["O", 0.1839, 0.1314, 0.7104], ["Si", 0.4393, 0.5158, 0.524], ["Y", 0.8393, 0.2928, 0.6398], ["O", 0.9721, 0.2832, 0.5168], ["Si", 0.1853, 0.4561, 0.7076], ["Y", 0.2751, 0.8004, 0.8417], ["O", 0.9534, 0.3625, 0.8301], ["O", 0.6373, 0.1324, 0.9852], ["O", 0.551, 0.3017, 0.9451], ["O", 0.2472, 0.0733, 0.9592], ["Y", 0.6019, 0.9895, 0.8496], ["O", 0.6623, 0.3701, 0.6334], ["O", 0.7813, 0.1541, 0.4999], ["O", 0.8678, 0.3083, 0.9011], ["O", 0.7285, 0.6522, 0.8137], ["Si", 0.1329, 0.1616, 0.6647], ["Si", 0.0466, 0.3167, 0.5575], ["O", 0.3815, 0.8827, 0.4625], ["O", 0.4252, 0.902, 0.8172], ["Si", 0.4505, 0.8493, 0.9293], ["Si", 0.5078, 0.0816, 0.6579], ["Si", 0.24, 0.6616, 0.6496], ["O", 0.5943, 0.9752, 0.6743], ["O", 0.5201, 0.4157, 0.7027], ["Si", 0.0818, 0.5934, 0.9238], ["O", 0.0931, 0.7054, 0.891], ["O", 0.635, 0.0048, 0.7498], ["Si", 0.0039, 0.5621, 0.5412], ["Si", 0.9724, 0.2912, 0.7179], ["O", 0.1754, 0.7415, 0.4789], ["O", 0.3615, 0.0733, 0.7596], ["O", 0.2115, 0.5425, 0.9363], ["O", 0.8033, 0.03, 0.9473], ["Y", 0.756, 0.0908, 0.7069], ["O", 0.9324, 0.0738, 0.568], ["O", 0.594, 0.0029, 0.4867], ["O", 0.8849, 0.8563, 0.9865], ["O", 0.6435, 0.65, 0.8883], ["O", 0.2354, 0.013, 0.8232], ["Si", 0.1229, 0.1072, 0.9399], ["O", 0.1782, 0.5536, 0.7447], ["O", 0.7918, 0.1082, 0.6346], ["O", 0.7436, 0.8832, 0.8272], ["O", 0.0622, 0.2246, 0.9563], ["O", 0.3528, 0.3717, 0.9702], ["O", 0.7505, 0.3675, 0.5337], ["O", 0.5355, 0.7392, 0.9512], ["O", 0.0852, 0.9071, 0.8584], ["Si", 0.8349, 0.2901, 0.5045], ["Si", 0.5913, 0.9014, 0.7198], ["O", 0.0405, 0.4787, 0.8942], ["Y", 0.862, 0.9349, 0.515], ["O", 0.3812, 0.0646, 0.6789], ["Si", 0.5982, 0.6154, 0.9333], ["Si", 0.1425, 0.7888, 0.5232], ["Si", 0.3309, 0.8022, 0.7243], ["O", 0.2443, 0.9125, 0.7182], ["O", 0.025, 0.1263, 0.8257], ["Y", 0.5398, 0.9823, 0.5582], ["Y", 0.942, 0.7191, 0.6252], ["Si", 0.9949, 0.8004, 0.8732], ["O", 0.2518, 0.8264, 0.5546], ["O", 0.6785, 0.7919, 0.7135], ["O", 0.8568, 0.9411, 0.7057], ["O", 0.0076, 0.6329, 0.9623], ["O", 0.3697, 0.639, 0.5311], ["O", 0.6562, 0.1676, 0.8679], ["Si", 0.0418, 0.2645, 0.8108], ["O", 0.6572, 0.608, 0.4582], ["Y", 0.7425, 0.5759, 0.5197]]}, "structure_after_r2scan": {"lattice_angstrom": [[11.336, 0.0, 0.0], [0.0, 11.336, 0.0], [0.0, 0.0, 32.567]], "sites_fractional": [["Ga", 0.0104, 0.0187, 0.436], ["Ga", 0.2094, 0.2069, 0.4282], ["Ga", 0.9486, 0.4704, 0.4397], ["Ga", 0.2724, 0.7931, 0.438], ["Ga", 0.4958, 0.968, 0.4389], ["Ga", 0.7345, 0.2585, 0.421], ["Ga", 0.5081, 0.5169, 0.4312], ["Ga", 0.7255, 0.7266, 0.439], ["As", 0.1152, 0.3786, 0.3978], ["As", 0.3817, 0.1199, 0.3957], ["As", 0.1269, 0.8846, 0.3921], ["As", 0.3685, 0.6378, 0.3942], ["As", 0.6143, 0.3893, 0.3838], ["As", 0.8739, 0.1268, 0.3897], ["As", 0.6288, 0.8684, 0.3927], ["As", 0.8722, 0.6254, 0.3943], ["Ga", 0.9987, 0.2522, 0.348], ["Ga", 0.2528, 0.002, 0.3483], ["Ga", 0.0044, 0.7521, 0.35], ["Ga", 0.2497, 0.5041, 0.3507], ["Ga", 0.495, 0.2471, 0.3475], ["Ga", 0.751, 0.9985, 0.3482], ["Ga", 0.4987, 0.7492, 0.3484], ["Ga", 0.7542, 0.5068, 0.3463], ["As", 0.125, 0.125, 0.3046], ["As", 0.375, 0.375, 0.3046], ["As", 0.125, 0.625, 0.3046], ["As", 0.375, 0.875, 0.3046], ["As", 0.625, 0.125, 0.3046], ["As", 0.875, 0.375, 0.3046], ["As", 0.625, 0.625, 0.3046], ["As", 0.875, 0.875, 0.3046], ["Ga", 0.0, 0.0, 0.2611], ["Ga", 0.25, 0.25, 0.2611], ["Ga", 0.0, 0.5, 0.2611], ["Ga", 0.25, 0.75, 0.2611], ["Ga", 0.5, 0.0, 0.2611], ["Ga", 0.75, 0.25, 0.2611], ["Ga", 0.5, 0.5, 0.2611], ["Ga", 0.75, 0.75, 0.2611], ["As", 0.125, 0.375, 0.2176], ["As", 0.375, 0.125, 0.2176], ["As", 0.125, 0.875, 0.2176], ["As", 0.375, 0.625, 0.2176], ["As", 0.625, 0.375, 0.2176], ["As", 0.875, 0.125, 0.2176], ["As", 0.625, 0.875, 0.2176], ["As", 0.875, 0.625, 0.2176], ["Ga", 0.0, 0.25, 0.174], ["Ga", 0.25, 0.0, 0.174], ["Ga", 0.0, 0.75, 0.174], ["Ga", 0.25, 0.5, 0.174], ["Ga", 0.5, 0.25, 0.174], ["Ga", 0.75, 0.0, 0.174], ["Ga", 0.5, 0.75, 0.174], ["Ga", 0.75, 0.5, 0.174], ["As", 0.125, 0.125, 0.1305], ["As", 0.375, 0.375, 0.1305], ["As", 0.125, 0.625, 0.1305], ["As", 0.375, 0.875, 0.1305], ["As", 0.625, 0.125, 0.1305], ["As", 0.875, 0.375, 0.1305], ["As", 0.625, 0.625, 0.1305], ["As", 0.875, 0.875, 0.1305], ["Ga", 0.0077, 0.9933, 0.085], ["Ga", 0.2506, 0.2483, 0.0846], ["Ga", 0.0068, 0.4949, 0.0881], ["Ga", 0.252, 0.7453, 0.0859], ["Ga", 0.5022, 1.0, 0.0871], ["Ga", 0.7521, 0.2466, 0.0868], ["Ga", 0.5004, 0.4978, 0.0862], ["Ga", 0.752, 0.7466, 0.0882], ["As", 0.1243, 0.3757, 0.04], ["As", 0.383, 0.1238, 0.0419], ["As", 0.1332, 0.8627, 0.0391], ["As", 0.3706, 0.6143, 0.0394], ["As", 0.6229, 0.3704, 0.0445], ["As", 0.8823, 0.1232, 0.044], ["As", 0.6315, 0.8738, 0.0441], ["As", 0.8691, 0.609, 0.049], ["Ga", 0.9757, 0.2703, 0.9981], ["Ga", 0.2855, 0.9759, 0.0001], ["Ga", 0.9852, 0.7288, 0.0057], ["Ga", 0.2598, 0.4761, 0.9918], ["Ga", 0.5231, 0.2356, 0.9975], ["Ga", 0.738, 0.0183, 0.0029], ["Ga", 0.4906, 0.7608, 0.0059], ["Ga", 0.7673, 0.4734, 0.0025], ["Si", 0.7044, 0.5375, 0.853], ["O", 0.6229, 0.4253, 0.8476], ["O", 0.4829, 0.514, 0.928], ["O", 0.4459, 0.3161, 0.6262], ["O", 0.22, 0.4952, 0.6642], ["Si", 0.352, 0.6999, 0.5675], ["O", 0.9274, 0.7139, 0.8365], ["O", 0.1126, 0.6896, 0.6383], ["Si", 0.2802, 0.0176, 0.7175], ["O", 0.3757, 0.3464, 0.8858], ["Si", 0.8122, 0.788, 0.7199], ["O", 0.8958, 0.8256, 0.9074], ["Si", 0.902, 0.9155, 0.9462], ["O", 0.3021, 0.3379, 0.7211], ["O", 0.1497, 0.2829, 0.5678], ["O", 0.251, 0.5533, 0.8239], ["O", 0.4696, 0.776, 0.5695], ["O", 0.4358, 0.0968, 0.8323], ["O", 0.906, 0.9408, 0.466], ["O", 0.7248, 0.9596, 0.5657], ["Si", 0.8197, 0.0006, 0.6014], ["Y", 0.522, 0.2695, 0.8381], ["Si", 0.546, 0.3045, 0.6614], ["Si", 0.9196, 0.388, 0.8773], ["O", 0.4966, 0.0365, 0.6115], ["O", 0.0234, 0.7235, 0.5367], ["O", 0.1351, 0.1019, 0.8886], ["O", 0.6136, 0.2057, 0.4544], ["O", 0.2808, 0.705, 0.7692], ["O", 0.8617, 0.6042, 0.566], ["O", 0.8336, 0.4977, 0.8706], ["O", 0.0303, 0.9769, 0.9451], ["O", 0.9957, 0.1803, 0.6745], ["O", 0.4851, 0.2914, 0.7739], ["O", 0.1987, 0.2778, 0.6547], ["Y", 0.277, 0.3831, 0.6071], ["O", 0.4002, 0.8742, 0.9741], ["O", 0.309, 0.6941, 0.6868], ["Si", 0.4317, 0.376, 0.7405], ["O", 0.1802, 0.2672, 0.8135], ["Y", 0.0826, 0.0961, 0.5615], ["O", 0.5554, 0.1668, 0.6782], ["O", 0.048, 0.3786, 0.7059], ["O", 0.823, 0.2637, 0.7052], ["O", 0.9878, 0.2284, 0.7614], ["O", 0.0739, 0.4954, 0.5509], ["Si", 0.3584, 0.0097, 0.8062], ["O", 0.535, 0.9239, 0.9031], ["O", 0.3204, 0.6173, 0.6092], ["O", 0.4261, 0.4504, 0.4735], ["O", 0.953, 0.3683, 0.6026], ["Si", 0.8084, 0.7353, 0.808], ["O", 0.5683, 0.1594, 0.5362], ["O", 0.405, 0.5069, 0.761], ["O", 0.9032, 0.8841, 0.6012], ["O", 0.8519, 0.3558, 0.9793], ["O", 0.4485, 0.8202, 0.7322], ["Y", 0.2044, 0.3948, 0.8607], ["O", 0.8536, 0.7128, 0.6808], ["O", 0.0848, 0.9317, 0.5284], ["O", 0.8399, 0.3446, 0.4589], ["O", 0.3458, 0.7825, 0.899], ["Si", 0.6404, 0.1288, 0.4945], ["O", 0.8667, 0.7386, 0.7626], ["O", 0.9243, 0.5419, 0.4918], ["O", 0.5541, 0.5067, 0.5412], ["Y", 0.7171, 0.185, 0.9214], ["O", 0.1157, 0.1227, 0.4612], ["Y", 0.5669, 0.3244, 0.5693], ["Si", 0.2787, 0.56, 0.7749], ["Si", 0.1073, 0.0226, 0.8491], ["O", 0.1397, 0.0699, 0.6218], ["O", 0.3811, 0.3748, 0.5492], ["Si", 0.4384, 0.3788, 0.9298], ["O", 0.6872, 0.5649, 0.9659], ["O", 0.7603, 0.7469, 0.4945], ["O", 0.1723, 0.1003, 0.7059], ["Si", 0.4223, 0.4857, 0.5209], ["Y", 0.841, 0.2487, 0.6336], ["O", 0.9662, 0.2904, 0.5244], ["Si", 0.1877, 0.4141, 0.7059], ["Y", 0.2679, 0.7736, 0.8419], ["O", 0.9826, 0.3423, 0.8341], ["O", 0.6348, 0.1269, 0.9832], ["O", 0.5464, 0.2878, 0.9391], ["O", 0.2446, 0.0564, 0.9551], ["Y", 0.5982, 0.9646, 0.8409], ["O", 0.6628, 0.3277, 0.6328], ["O", 0.7839, 0.1524, 0.5026], ["O", 0.8669, 0.2774, 0.8995], ["O", 0.7285, 0.616, 0.8125], ["Si", 0.1354, 0.1529, 0.6612], ["Si", 0.0316, 0.3604, 0.5625], ["O", 0.3833, 0.8826, 0.4637], ["O", 0.4125, 0.8785, 0.8152], ["Si", 0.4494, 0.8378, 0.9265], ["Si", 0.4983, 0.0414, 0.6598], ["Si", 0.235, 0.6348, 0.6502], ["O", 0.5848, 0.9457, 0.6828], ["O", 0.5205, 0.3884, 0.7003], ["Si", 0.0822, 0.5751, 0.9264], ["O", 0.0891, 0.683, 0.8915], ["O", 0.6115, 0.9833, 0.7592], ["Si", 0.9743, 0.5889, 0.5354], ["Si", 0.9631, 0.2667, 0.7148], ["O", 0.1778, 0.7502, 0.4807], ["O", 0.3443, 0.0537, 0.7594], ["O", 0.2125, 0.532, 0.9397], ["O", 0.7979, 0.0129, 0.9464], ["Y", 0.7331, 0.0748, 0.7122], ["O", 0.9007, 0.1101, 0.5827], ["O", 0.5962, 0.9931, 0.4863], ["O", 0.8827, 0.8437, 0.988], ["O", 0.6489, 0.6283, 0.8875], ["O", 0.2243, 0.9852, 0.8236], ["Si", 0.1168, 0.0902, 0.9385], ["O", 0.1792, 0.5124, 0.7438], ["O", 0.7673, 0.0636, 0.642], ["O", 0.7395, 0.849, 0.8235], ["O", 0.0629, 0.2096, 0.956], ["O", 0.3595, 0.3611, 0.9713], ["O", 0.7434, 0.3648, 0.5339], ["O", 0.5329, 0.7274, 0.9485], ["O", 0.073, 0.884, 0.8588], ["Si", 0.8323, 0.2878, 0.5063], ["Si", 0.577, 0.8769, 0.7285], ["O", 0.0388, 0.4552, 0.8994], ["Y", 0.8712, 0.876, 0.5222], ["O", 0.3689, 0.0238, 0.6788], ["Si", 0.5948, 0.6017, 0.9321], ["Si", 0.1432, 0.8027, 0.5241], ["Si", 0.3173, 0.7751, 0.7269], ["O", 0.2286, 0.8847, 0.7229], ["O", 0.0155, 0.099, 0.8226], ["Y", 0.5369, 0.9507, 0.5557], ["Y", 0.9327, 0.7096, 0.6246], ["Si", 0.9874, 0.7755, 0.8745], ["O", 0.2405, 0.7876, 0.56], ["O", 0.6684, 0.7698, 0.7257], ["O", 0.8379, 0.9277, 0.7153], ["O", 0.0049, 0.62, 0.9636], ["O", 0.3463, 0.6034, 0.5305], ["O", 0.6524, 0.1411, 0.8617], ["Si", 0.0433, 0.2349, 0.8073], ["O", 0.6349, 0.5933, 0.4551], ["Y", 0.7187, 0.5646, 0.5159]]}, "definitions": "The barrier for holes is the channel's valence edge less the insulator's, and that for electrons is the insulator's conduction edge less the channel's. By our own rule, the glass's valence edge passes over one filled level for every 20 anions, which in oxides usually puts it 0.2 to 0.7 eV under the highest, and with nitrogen can put it further. Its conduction edge passes over up to as many empty levels that are spread over fewer than ten atoms.", "run_times": ["r²SCAN and HSE06 on the channel's crystal in our DFT code (8 atoms): 46 s on 16 vCPUs (Intel Xeon).", "melt, quench and vibrations of the glass with PET-MAD, 6 runs (114 atoms): 1,018 to 1,078 s each on 4 vCPUs (Intel Xeon).", "r²SCAN relaxation of the glass in our DFT code, 6 runs (114 atoms): 362 to 572 s each on 16 vCPUs (AMD EPYC, Intel Xeon).", "levels of the glass in our DFT code, once with HSE06 and twice with dielectric-dependent PBE0, 6 runs (114 atoms): 192 to 746 s each on 16 vCPUs (AMD EPYC, Intel Xeon).", "melt and quench of the insulator on the channel with PET-MAD, 10 runs (234 atoms): 440 to 1,219 s each on 16 vCPUs (AMD EPYC, Intel Xeon).", "r²SCAN relaxation of the stack in our DFT code, 10 runs (234 atoms): 242 to 496 s each on 16 vCPUs (AMD EPYC, Intel Xeon)."]}